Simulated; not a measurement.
{"formula": "Co(O2)F2", "space_group": "P2/c", "property": "magnetic ground state among collinear orders", "method": {"name": "r²SCAN+U+rVV10 (U = 2.3 eV on Co)", "program": "dft", "known_error": "On oxides and halides with a U in our tests, it told rightly whether a magnet has a net moment or is an antiferromagnet in 158 of 184, missed measured ordered moments by 0.3 μB on average, and gave an order to 10 of 11 that really have none. Its competing phases and elements may have used any of our builds. Put on one zero, their energies agreed within 0.13 meV per atom in nine of ten, but about one magnetic run in fifty ended in another state."}, "notes": ["The moments are spins alone, and a site's is that within a sphere whose radius is about 0.4 of its atom's shortest bond.", "In our tests on oxides, the gap in r²SCAN with a U missed measured ones by 0.5 eV on average, and was about as often too wide as too narrow."], "caution": "Some of these results are doubtful; see the notes after them.", "structure": {"cell": {"a": 7.969, "b": 3.131, "c": 5.445, "beta": 90.74}, "sites": [["Co", "2e", 0, 0.2495, 0.25], ["O", "4g", 0.4243, 0.1904, 0.2483], ["F", "4g", 0.1196, 0.2508, 0.9192]], "relaxed_in": "r²SCAN+U+rVV10 (U = 2.3 eV on Co)", "starting_structure": "a calculated one from the Alexandria database"}, "values": {"magnetic_order": "ferrimagnetic", "kind_of_order_is_decided_in_this_method": false, "net_moment_μB_per_formula_unit": 3.0, "magnetisation_T": 0.51, "site_moments_μB": {"Co": 2.65, "O": [0.56, -0.56], "F": 0.09}, "list_of_orders": [{"order": "spins opposed in 2/3 of the Co–Co pairs at 3.16 Å, 1/3 at 5.48 Å and none at 7.71 Å", "energy_meV_per_magnetic_atom": -17.1}, {"order": "spins opposed in 2/3 of the Co–Co pairs at 3.16 Å, 2/3 at 5.48 Å and none at 7.71 Å", "energy_meV_per_magnetic_atom": -16.9}, {"order": "spins opposed in 2/3 of the Co–Co pairs at 3.16 Å, 2/3 at 5.48 Å and all at 7.71 Å", "energy_meV_per_magnetic_atom": -16.4}, {"order": "parallel spins on Co with O opposed", "energy_meV_per_magnetic_atom": -3.2}, {"order": "parallel spins", "energy_meV_per_magnetic_atom": 0}]}, "ground_state": {"method": "r²SCAN+U+rVV10", "program": "dft", "energy_above_hull_meV_per_atom": 8}, "notes_on_the_results": {"notes": ["By their coarse meshes of k-points, the list's energies can be several meV off.", "The crystal's relaxation began in space group C2/m with 5 atoms in the primitive cell, and didn't keep that symmetry.", "The crystal holds O₂ or O₃ units that are hardly reduced. They gain from oxygen's fitted energy without having reacted, so it looks more stable than it is.", "The magnetic order is undecided, since the orders that were compared may have ended in different structures or states. The values are for the one that ends lowest.", "This is the lowest state found from 48 collinear starts. The list's distances and energies, per Co, are from rougher runs with fewer k-points, on the structure relaxed from parallel spins. With the two compared states relaxed and with the full k-points, the best other state whose large spins aren't parallel lies 1.8 meV per Co higher. Spins are opposed in half of the contacts between its O₂ radicals and their nearest Co atoms, at 3.39 Å. The list leaves out this state, since none of those runs has its radicals' directions, and by the final runs it lies 29 meV per Co below the list's zero. In the list, an opposed order is told only by its metal spins, though those on O were started in several directions, which changes the energy too.", "The electrons with a U may settle in several states, and this is the lowest that a search found in this cell."]}}